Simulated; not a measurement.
{"formula": "Ni3Pt2Ga2", "space_group": "C2/m", "property": "relaxed structure and formation energy", "method": {"name": "r²SCAN", "program": "our DFT code", "known_error": "On magnetic metals in our tests, it missed measured formation enthalpies by 0.08 eV per atom and volumes by 2% on average. Its competing phases and elements may have used any of our builds. Put on one zero, their energies agreed within 0.13 meV per atom in nine of ten, but about one magnetic run in fifty ended in another state."}, "notes": ["A learned potential took the relaxation's first steps, and DFT finished it. No distortion of lower symmetry was looked for, except any that an order of spins or orbitals brings, so the crystal may be unstable against one.", "The values with spin–orbit coupling rest on a further run, with no atom moved and the spins started along c. All the others leave it out. In our tests on six compounds, our DFT code and VASP differed by 0.01 eV per atom on average in the coupling's effect on the formation energy.", "The hull is built from a list of measured and predicted phases of these elements, in the same method. Most of those were relaxed by a learned potential and then loosely by DFT, which in a few left the potential's cell as it was.", "In our tests the cohesive energies of 22 transition metals missed by 0.4 eV per atom on average, and a compound carries its elements' errors in proportion.", "The states at the Fermi level are averaged over about 0.1 eV.", "A label such as Ni1 counts that element's sites, in the structure's order.", "The formation energy is relative to ferromagnetic fcc Ni, fcc Pt and α-Ga.", "Our list of phases has no other structure of this formula, so none was compared.", "r²SCAN can give a metal moments that are too large, or that the real one lacks, and can choose the wrong order."], "caution": "Some of these results are doubtful; see the notes after them.", "structure": {"cell": {"a": 8.563, "b": 3.491, "c": 6.101, "beta": 93.65}, "sites": [["Ni", "2a", 0, 0, 0], ["Ni", "4i", 0.2978, 0, 0.8822], ["Pt", "4i", 0.4123, 0, 0.2895], ["Ga", "4i", 0.1319, 0, 0.3882]], "relaxed_in": "r²SCAN", "before_relaxation": {"source": "a calculated one from the Alexandria database", "space_group": "C2/m", "cell": {"a": 8.658, "b": 3.558, "c": 6.104, "beta": 93.91}, "sites": [["Ni", "2a", 0, 0, 0], ["Ni", "4i", 0.2958, 0, 0.8786], ["Pt", "4i", 0.4127, 0, 0.2885], ["Ga", "4i", 0.1324, 0, 0.3891]]}}, "values": {"formation_energy_eV_per_atom": -0.322, "energy_above_hull_meV_per_atom": 114, "cohesive_energy_eV_per_atom": 4.75, "band_gap_eV": 0.0, "states_at_fermi_level_per_eV_per_atom": 0.62, "unenhanced_sommerfeld_coefficient_mJ_per_K2_per_mol_of_atoms": 1.45, "density_g_per_cm3": 12.88, "volume_Å3_per_atom": 13.0, "magnetic_order": "ferromagnetic", "kind_of_order_is_decided_in_this_method": false, "net_moment_μB_per_formula_unit": 1.16, "formation_energy_with_spin_orbit_eV_per_atom": -0.309, "band_gap_with_spin_orbit_eV": 0.0, "states_at_fermi_level_with_spin_orbit_per_eV_per_atom": 0.64, "dimensions_of_bonding": 3, "is_polar": false, "nearest_neighbours_Å": {"Ni–Ni": 2.44, "Ni–Ga": 2.5, "Pt–Ga": 2.51}, "neighbours": {"Ni1": "6 Ni (4 at 2.53 and 2 at 2.69 Å), 2 Ga at 2.56 Å and 4 Pt at 2.63 Å [cuboctahedron]", "Ni2": "5 Ni (2 at 2.44, 2 at 2.53 and 1 at 2.69 Å), 2 Ga at 2.50 Å and 4 Pt (1 at 2.61, 2 at 2.67 and 1 at 2.75 Å)", "Pt": "5 Ga (1 at 2.51, 2 at 2.61 and 2 at 2.67 Å), 6 Ni at 2.61 to 2.75 Å and 1 Pt at 2.89 Å [cuboctahedron]", "Ga": "3 Ni (2 at 2.50 and 1 at 2.56 Å), 5 Pt (1 at 2.51, 2 at 2.61 and 2 at 2.67 Å) and 3 Ga (1 at 2.71 and 2 at 2.94 Å)"}, "lowest_mixture_of_other_formulas": [{"formula": "Ni2PtGa", "space_group": "P4/mmm", "share_of_atoms": 0.857, "formation_energy_eV_per_atom": -0.391, "structure_is_from": "the Materials Project"}, {"formula": "PtGa", "space_group": "P6_3/mmc", "share_of_atoms": 0.143, "formation_energy_eV_per_atom": -0.708, "structure_is_from": "Alexandria"}], "energy_above_that_mixture_meV_per_atom": 114}, "notes_on_the_results": {"notes": ["The magnetic order is undecided, since the lowest states are too close to rank with confidence."]}, "run_times": {"relaxation_and_ground_state": ["The learned potential PET-OMat, first guess at the structure, which DFT may not use (7 atoms): 9 s on 4 vCPUs (AMD EPYC).", "Our DFT code, r²SCAN single point, 6 runs (7 atoms): from 15 s (360 k-points, light settings) to 53 s (360 k-points, spin-polarised, light settings) on 4 vCPUs (Intel Xeon), summing to 2.7 min.", "Our DFT code, r²SCAN single point, 15 runs (spin-polarised): from 9 s (14 atoms, 192 k-points, light settings) to 2.0 min (28 atoms, 324 k-points) on 16 vCPUs, summing to 7.7 min.", "Our DFT code, r²SCAN relaxation, 3 runs (spin-polarised): from 46 s (7 atoms, 960 k-points, 4 steps) to 60 s (14 atoms, 648 k-points, 4 steps) on 16 vCPUs (Intel Xeon), summing to 2.7 min.", "Our DFT code, r²SCAN single point with band energies (7 atoms, 1,296 k-points, bands at 614 k-points, spin-polarised): 21 s on 16 vCPUs (AMD EPYC).", "Our DFT code, r²SCAN single point with density of states (7 atoms, 225 k-points, 1,800-point k-mesh for the density of states, spin-polarised): 11 s on 16 vCPUs (AMD EPYC).", "Our DFT code, r²SCAN+SOC single point with density of states (7 atoms, 225 k-points, 1,800-point k-mesh for the density of states): 33 s on 16 vCPUs (AMD EPYC).", "Together these used 3.2 vCPU-hours."]}}